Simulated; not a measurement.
{"formula": "ZnSe", "space_group": "P6_3mc", "property": "vacancy", "of": {"defect": "Se vacancy", "charge": 0}, "method": {"name": "r²SCAN supercell, relaxed in a fixed cell", "program": "dft", "known_error": "In 25 pure metals the vacancy's energy was 0.3 eV from the measured one on average and up to 1.1 eV off, and five vacancies other than O's in compounds with a gap were 0.2 to 1.1 eV too low; no alloy or metallic compound was checked, and of magnetic compounds only two oxides, whose O vacancies were 0.3 and 0.9 eV too high."}, "notes": ["It is in a supercell of 72 atoms that repeats every 12.0 Å.", "In the compound the chemical potential of Se is at most its element's, and wherever it is lower, the vacancy costs less by as much.", "Only the neutral defect was calculated, though in a crystal with a gap a charged one may cost less.", "The remaining notes are on the crystal's structure and ground state.", "The gap in r²SCAN is typically 20 to 30% too narrow, by our tests."], "values": {"formation_energy_with_its_atom_put_in_its_element_eV": 3.96, "the_same_with_no_atom_moved_eV": 4.6, "element_as": "trigonal Se (space group P3_121)", "change_of_net_moment_muB": 0.0}, "structure": {"cell": {"a": 4, "c": 6.57}, "sites": [["Zn", "2b", "1/3", "2/3", 0], ["Se", "2b", "1/3", "2/3", 0.374]], "relaxed_in": "r²SCAN", "starting_structure": "a measured one from the Crystallography Open Database"}, "ground_state": {"method": "r²SCAN", "program": "dft", "energy_above_hull_meV_per_atom": 0, "magnetic_order": "none"}, "notes_on_the_results": {"notes": ["Relaxing moves the nearest atoms: 4 Zn by between 0.63 Å inwards and 0.55 Å outwards. The distances that shorten by 0.4 Å or more, to under 3.6 Å, are 2 Zn–Zn from 4.02 to 2.89 Å and 1 Zn–Zn from 4.00 to 3.00 Å.", "The crystal's gap in r²SCAN is 1.92 eV, and the vacancy leaves no level deep in it, and no free electrons or holes. Its filled levels lie in the valence band or near it, so any electrons that it frees lie that low, which doesn't rule out a deep donor.", "A learned potential (PET-OMat) gave DFT its first guess. It also pushed the atoms around this vacancy to look for other minima, and the lowest that it reached in that way led DFT to the form that counts. Such a search can miss a still lower one. Also relaxed: the same site from its first guess, 0.18 eV higher (its largest move is Zn's 0.80 Å and its shortest new contact is Zn–Zn at 3.20 Å)."]}, "run_times": {"this_property": ["The learned potential PET-OMat, relaxations of a supercell with a vacancy (71 atoms, 1 defect position): 49 s on 16 vCPUs (Intel Xeon).", "r²SCAN relaxation in a fixed cell, 4 runs (2×2×2 k-mesh): from 60 s (71 atoms, 4 steps) to 86 s (72 atoms, 5 steps) on 16 vCPUs (AMD EPYC), summing to 5.0 min.", "r²SCAN single point, 8 runs (71 atoms): from 27 s (2×2×2 k-mesh) to 93 s (2×2×2 k-mesh, spin-polarised) on 16 vCPUs (AMD EPYC), summing to 8.3 min.", "r²SCAN single point, 2 runs (4 atoms): 5 s (324 k-points) and 5 s (144 k-points) on 4 vCPUs (AMD EPYC).", "Together these used 3.8 vCPU-hours.", "Its runs, timed or not, include those on the perfect crystal, but not any shared ones behind its element's energy."]}}